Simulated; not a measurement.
{"formula": "Li3(TeO3)(OH)", "space_group": "P2_1/m", "property": "refractive index and optical absorption", "method": {"name": "r²SCAN+rVV10 by independent particles, moved to HSE06's gap, without excitons, local fields, phonons or spin–orbit coupling", "program": "dft", "known_error": "In our tests on 54 crystals with direct gaps over 1.2 eV, it missed the refractive index measured below the gap by 3% on average, while Abbe numbers were about a quarter too high, and absorption near the edge was often only half the measured."}, "notes": ["Local fields would lower the index and the absorption most for light polarised perpendicular to its layers. In our tests on four layered semiconductors, that index less the one within the layers was 0.2 to 0.6 too high, so a large birefringence may be half the real one, and a small one many times too small or of the wrong sign. If p, d or f levels of Te form a band edge, spin–orbit coupling mixes them, which can brighten a weak or forbidden transition, though not one that parity forbids, and can shrink the spread between polarisations.", "Coordinates of k are in the reciprocal axes of the conventional cell.", "The remaining notes are on the crystal's structure and ground state.", "The gap in r²SCAN+rVV10 is typically 20 to 30% too narrow, by our tests."], "values": {"refractive_index_at_long_wavelengths": 1.75, "electronic_permittivity": 3.08, "refractive_index_at_589_nm": 1.79, "refractive_index_at_589_nm_by_polarisation": {"perpendicular to the ab plane": 1.72, "along b": 1.81, "along a": 1.83}, "birefringence_at_long_wavelengths": 0.093, "birefringence_at_589_nm": 0.105, "abbe_number": 33, "onset_of_direct_absorption_at_1_per_μm_eV": 5.21, "onset_above_band_gap_eV": 0.2, "onset_of_direct_absorption_at_10_per_μm_eV": 5.38, "direct_absorption_at_589_nm_per_μm": 0, "efficiency_of_an_ideal_solar_cell_0.5_μm_thick_by_direct_absorption_percent": 0.0}, "structure": {"cell": {"a": 5.388, "b": 6.299, "c": 6.55, "beta": 113.53}, "sites": [["Li", "2e", 0.2195, 0.25, 0.1508], ["Li", "4f", 0.2468, 0.5165, 0.8433], ["H", "2e", 0.0411, 0.25, 0.458], ["Te", "2e", 0.6728, 0.25, 0.6744], ["O", "2e", 0.0505, 0.25, 0.8144], ["O", "2e", 0.9806, 0.25, 0.2984], ["O", "4f", 0.4032, 0.5257, 0.1735]], "relaxed_in": "r²SCAN+rVV10", "starting_structure": "a measured one from the Crystallography Open Database"}, "ground_state": {"method": "r²SCAN+rVV10", "program": "dft", "energy_above_hull_meV_per_atom": 0, "magnetic_order": "none"}, "notes_on_the_results": {"notes": ["Every transition is moved up by 0.92 eV, which makes the least direct gap 5.19 eV, as in HSE06. The band gap in HSE06 is 5.01 eV, and without phonons nothing is absorbed between the two.", "The transition across r²SCAN+rVV10's least direct gap, at the zone-boundary point k = (0.5, 0, 0), is forbidden or nearly so: its Kane energy 2|p|²/m is under 0.01 eV. The first transition at that point whose mean Kane energy is 1 eV or more lies 0.36 eV higher.", "Some polarisation reaches 1 per μm at 5.19 eV, and at 5.34 eV all of them do, a spread of 0.14 eV. The first polarisation lies at 3° from a and the last nearly perpendicular to the ab plane, 82° apart.", "Up to 12 eV, the mean ε₂, smoothed, has peaks of 3.1 at 6.5 eV, 3.1 at 8.3 eV and 3.2 at 9.4 eV.", "The onsets share the error of HSE06's gap. In our tests on crystals other than halides to which it gave 4 to 6 eV, HSE06 missed 14 measured band gaps by 0.4 eV on average, nearly always too narrow, and 28 edges of absorption by as much, either way."]}, "run_times": {"this_property": ["HSE06 single point with band energies (18 atoms, 24 k-points, bands at 5 k-points): 12 s on 16 vCPUs (AMD EPYC).", "r²SCAN+rVV10 single point with independent-particle optics, 2 runs (18 atoms, 90 k-points): 21 s (1 k-point for the optics, 30 empty bands) and 4.3 min (48 empty bands) on 4 vCPUs (AMD EPYC).", "Together these used 22 vCPU-minutes."]}}